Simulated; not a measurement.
{"formula": "Sr2Mg6Au3", "space_group": "P-62m", "property": "plasma frequency and Fermi velocity", "method": {"name": "r²SCAN", "program": "The DFT code and BoltzTraP2 26.3.1", "known_error": "In our tests on 28 metals, its plasma frequencies missed the measured ones by 13% in the median and were mostly too high, most of all in the magnets Fe and FeSn, at 1.7 and 2.6 times the measured."}, "notes": ["BoltzTraP2 interpolated the bands from 2880 irreducible k-points. The sums over the Fermi surface are at 300 K, without spin–orbit coupling. The plasma frequency is Drude's, unscreened. All electrons are taken to have one mean free path λ, which isn't calculated. Correlations that make electrons heavier are left out."], "values": {"plasma_frequency_eV": 4.54, "rms_fermi_velocity_1e5_m_per_s": 6.3, "resistivity_times_mean_free_path_1e-16_ohm_m2": 15.9, "lowest_plasma_frequency_eV": 4.04, "highest_plasma_frequency_eV": 5.42, "resistivity_times_mean_free_path_along_best_axis_1e-16_ohm_m2": 11.9, "resistivity_times_mean_free_path_along_worst_axis_1e-16_ohm_m2": 19.2}, "structure": {"cell": {"a": 8.466, "c": 4.455}, "sites": [["Sr", "2c", "1/3", "2/3", 0], ["Mg", "3f", 0.2056, 0, 0], ["Mg", "3g", 0.7052, 0, 0.5], ["Au", "3g", 0.3803, 0, 0.5]], "relaxed_in": "r²SCAN", "starting_structure": "a calculated one from the Alexandria database"}, "ground_state": {"method": "r²SCAN", "program": "dft", "energy_above_hull_meV_per_atom": 100, "magnetic_order": "none"}, "notes_on_the_results": {"notes": ["The plasma frequency is 4.04 eV in the ab plane and 5.42 along c, with a root mean square of 4.54. On their own k-mesh, these sums have 0.50 states per eV and atom at the Fermi level.", "The resistivity times λ is 19.2 × 10⁻¹⁶ Ω m² in the ab plane and 11.9 along c, with a harmonic mean of 15.9."]}, "run_times": {"this_property": ["r²SCAN single point with band energies (11 atoms, 225 k-points, bands at 42 k-points): 26 s on 4 vCPUs (AMD EPYC).", "r²SCAN single point with band energies, 12 runs (11 atoms, 225 k-points): from 16 s (bands at 320 k-points) to 82 s (bands at 1,092 k-points) on 16 vCPUs, summing to 7.7 min.", "BoltzTraP2, band interpolation and Boltzmann transport, 6 runs (11 atoms): from 6 s (7 bands, 42 irreducible k-points) to 1.7 min (8 bands, 2,880 irreducible k-points) on 4 vCPUs, summing to 2.5 min.", "Together these used 2.2 vCPU-hours."]}}